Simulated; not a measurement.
{"formula": "CrF5", "space_group": "Pbcm", "property": "infrared spectrum", "method": {"name": "r²SCAN+U+rVV10 (U = 1 eV on Cr), from the harmonic vibrations at Γ and the Born charges, with those charges from Berry phases, and with the electronic permittivity in HSE06", "program": "dft", "known_error": "In our tests of r²SCAN on 200 measured infrared and Raman lines of 41 crystals, half of the frequencies were within 1.6% and nine in ten within 7%, soft ones worst, but no intensity was compared with a measurement; none of those tests was on a magnet."}, "notes": ["In our tests HSE06's electronic permittivity was 5% below the measured one in MnO, and 7 to 25% below PBEsol+U's in four oxides.", "By symmetry, the optical modes are 10Ag + 11B1g + 8B2g + 7B3g, seen in Raman spectra alone; 7B1u + 10B2u + 9B3u, seen in infrared spectra alone; and 7Au, seen in neither.", "Only a few kinds of bond are examined in naming a mode's motion, so it may also stretch others.", "The lines are at their harmonic, transverse frequencies. Stability away from Γ wasn't calculated. Intensities are areas, averaged over directions and for a mole of the formula as it's written. A relative one has the largest as 100, and is null where symmetry forbids the line. Brackets give the direction of the field that is absorbed. Only the main shares of the kinetic energy are given.", "The remaining notes are on the crystal's structure and ground state.", "In our tests on five chlorides and bromides, the gap in r²SCAN with a U was up to 1.5 eV too narrow. We have tested no fluoride, whose gap may be several eV too narrow.", "r²SCAN+U+rVV10 can choose the wrong magnetic order, or give one to a crystal that really has none."], "caution": "Some of these results are doubtful; see the notes after them.", "structure": {"cell": {"a": 7.477, "b": 7.506, "c": 5.501}, "sites": [["Cr", "4d", 0.2409, 0.0885, 0.25], ["F", "4c", 0.1511, 0.25, 0], ["F", "4d", 0.0245, 0.0216, 0.25], ["F", "4d", 0.4194, 0.2278, 0.25], ["F", "8e", 0.3141, 0.5507, 0.5254]], "relaxed_in": "r²SCAN+U+rVV10 (U = 1 eV on Cr)", "starting_structure": "a calculated one from the Materials Project"}, "values": {"infrared_active_lines": 26, "strongest_line_cm-1": 717, "its_intensity_km_per_mol": 389, "total_intensity_km_per_mol": 1975, "highest_polar_longitudinal_frequency_cm-1": 861, "lines": [{"frequency_cm-1": 33, "symmetry": "B2u (∥ b)", "relative_intensity": 0, "raman_active": false, "kinetic_energy": "F 82%, Cr 18%"}, {"frequency_cm-1": 53, "symmetry": "B1g", "relative_intensity": null, "raman_active": true, "kinetic_energy": "F 74%, Cr 26%"}, {"frequency_cm-1": 57, "symmetry": "B2g", "relative_intensity": null, "raman_active": true, "kinetic_energy": "F 87%"}, {"frequency_cm-1": 67, "symmetry": "B2g", "relative_intensity": null, "raman_active": true, "kinetic_energy": "F 72%, Cr 28%"}, {"frequency_cm-1": 68, "symmetry": "B1g", "relative_intensity": null, "raman_active": true, "kinetic_energy": "F 72%, Cr 28%"}, {"frequency_cm-1": 69, "symmetry": "B3u (∥ a)", "relative_intensity": 0, "raman_active": false, "kinetic_energy": "F 93%"}, {"frequency_cm-1": 73, "symmetry": "B1u (∥ c)", "relative_intensity": 0, "raman_active": false, "kinetic_energy": "F 100%"}, {"frequency_cm-1": 78, "symmetry": "Ag", "relative_intensity": null, "raman_active": true, "kinetic_energy": "F 64%, Cr 36%"}, {"frequency_cm-1": 88, "symmetry": "Ag", "relative_intensity": null, "raman_active": true, "kinetic_energy": "F 91%"}, {"frequency_cm-1": 90, "symmetry": "B3g", "relative_intensity": null, "raman_active": true, "kinetic_energy": "F 90%"}, {"frequency_cm-1": 100, "symmetry": "Au", "relative_intensity": null, "raman_active": false, "kinetic_energy": "F 89%"}, {"frequency_cm-1": 115, "symmetry": "B1u (∥ c)", "relative_intensity": 5, "raman_active": false, "kinetic_energy": "F 99%"}, {"frequency_cm-1": 122, "symmetry": "Au", "relative_intensity": null, "raman_active": false, "kinetic_energy": "F 97%"}, {"frequency_cm-1": 133, "symmetry": "B3g", "relative_intensity": null, "raman_active": true, "kinetic_energy": "F 98%"}, {"frequency_cm-1": 137, "symmetry": "B2g", "relative_intensity": null, "raman_active": true, "kinetic_energy": "F 100%"}, {"frequency_cm-1": 178, "symmetry": "B2u (∥ b)", "relative_intensity": 0, "raman_active": false, "kinetic_energy": "F 88%"}, {"frequency_cm-1": 179, "symmetry": "B1g", "relative_intensity": null, "raman_active": true, "kinetic_energy": "F 94%"}, {"frequency_cm-1": 183, "symmetry": "B1u (∥ c)", "relative_intensity": 25, "raman_active": false, "kinetic_energy": "F 89%"}, {"frequency_cm-1": 183, "symmetry": "Au", "relative_intensity": null, "raman_active": false, "kinetic_energy": "F 95%"}, {"frequency_cm-1": 189, "symmetry": "B2g", "relative_intensity": null, "raman_active": true, "kinetic_energy": "F 94%"}, {"frequency_cm-1": 189, "symmetry": "B3u (∥ a)", "relative_intensity": 0, "raman_active": false, "kinetic_energy": "F 79%, Cr 21%"}, {"frequency_cm-1": 192, "symmetry": "Ag", "relative_intensity": null, "raman_active": true, "kinetic_energy": "F 78%, Cr 22%"}, {"frequency_cm-1": 202, "symmetry": "B3g", "relative_intensity": null, "raman_active": true, "kinetic_energy": "F 96%"}, {"frequency_cm-1": 213, "symmetry": "Au", "relative_intensity": null, "raman_active": false, "kinetic_energy": "F 96%"}, {"frequency_cm-1": 224, "symmetry": "B1g", "relative_intensity": null, "raman_active": true, "kinetic_energy": "F 73%, Cr 27%"}, {"frequency_cm-1": 227, "symmetry": "B2u (∥ b)", "relative_intensity": 4, "raman_active": false, "kinetic_energy": "F 79%, Cr 21%"}, {"frequency_cm-1": 230, "symmetry": "B3g", "relative_intensity": null, "raman_active": true, "kinetic_energy": "F 91%"}, {"frequency_cm-1": 242, "symmetry": "B1u (∥ c)", "relative_intensity": 13, "raman_active": false, "kinetic_energy": "F 88%"}, {"frequency_cm-1": 247, "symmetry": "B2g", "relative_intensity": null, "raman_active": true, "kinetic_energy": "F 88%"}, {"frequency_cm-1": 254, "symmetry": "Ag", "relative_intensity": null, "raman_active": true, "kinetic_energy": "F 96%"}, {"frequency_cm-1": 260, "symmetry": "B3u (∥ a)", "relative_intensity": 0, "raman_active": false, "kinetic_energy": "F 96%"}, {"frequency_cm-1": 284, "symmetry": "B2u (∥ b)", "relative_intensity": 3, "raman_active": false, "kinetic_energy": "F 84%, Cr 16%"}, {"frequency_cm-1": 288, "symmetry": "B3u (∥ a)", "relative_intensity": 7, "raman_active": false, "kinetic_energy": "F 82%, Cr 18%"}, {"frequency_cm-1": 290, "symmetry": "B1u (∥ c)", "relative_intensity": 26, "raman_active": false, "kinetic_energy": "F 85%, Cr 15%"}, {"frequency_cm-1": 293, "symmetry": "B1g", "relative_intensity": null, "raman_active": true, "kinetic_energy": "F 89%"}, {"frequency_cm-1": 296, "symmetry": "Ag", "relative_intensity": null, "raman_active": true, "kinetic_energy": "F 86%"}, {"frequency_cm-1": 298, "symmetry": "B2g", "relative_intensity": null, "raman_active": true, "kinetic_energy": "F 85%, Cr 15%"}, {"frequency_cm-1": 307, "symmetry": "B1g", "relative_intensity": null, "raman_active": true, "kinetic_energy": "F 92%"}, {"frequency_cm-1": 313, "symmetry": "B2u (∥ b)", "relative_intensity": 6, "raman_active": false, "kinetic_energy": "F 90%"}, {"frequency_cm-1": 321, "symmetry": "B2u (∥ b)", "relative_intensity": 14, "raman_active": false, "kinetic_energy": "F 79%, Cr 21%"}, {"frequency_cm-1": 326, "symmetry": "Au", "relative_intensity": null, "raman_active": false, "kinetic_energy": "F 57%, Cr 43%"}, {"frequency_cm-1": 330, "symmetry": "B3g", "relative_intensity": null, "raman_active": true, "kinetic_energy": "F 60%, Cr 40%"}, {"frequency_cm-1": 332, "symmetry": "B1g", "relative_intensity": null, "raman_active": true, "kinetic_energy": "F 78%, Cr 22%"}, {"frequency_cm-1": 342, "symmetry": "Ag", "relative_intensity": null, "raman_active": true, "kinetic_energy": "F 70%, Cr 30%"}, {"frequency_cm-1": 346, "symmetry": "B3u (∥ a)", "relative_intensity": 1, "raman_active": false, "kinetic_energy": "F 69%, Cr 31%"}, {"frequency_cm-1": 385, "symmetry": "Au", "relative_intensity": null, "raman_active": false, "kinetic_energy": "F 100%"}, {"frequency_cm-1": 388, "symmetry": "B3g", "relative_intensity": null, "raman_active": true, "kinetic_energy": "F 100%"}, {"frequency_cm-1": 402, "symmetry": "Ag", "relative_intensity": null, "raman_active": true, "kinetic_energy": "F 92%"}, {"frequency_cm-1": 407, "symmetry": "B3u (∥ a)", "relative_intensity": 5, "raman_active": false, "kinetic_energy": "F 90%"}, {"frequency_cm-1": 462, "symmetry": "B1u (∥ c)", "relative_intensity": 51, "raman_active": false, "kinetic_energy": "F 100%", "motion": "stretches Cr–F"}, {"frequency_cm-1": 464, "symmetry": "B2g", "relative_intensity": null, "raman_active": true, "kinetic_energy": "F 100%", "motion": "stretches Cr–F"}, {"frequency_cm-1": 498, "symmetry": "B2u (∥ b)", "relative_intensity": 40, "raman_active": false, "kinetic_energy": "F 98%", "motion": "stretches Cr–F"}, {"frequency_cm-1": 514, "symmetry": "B1g", "relative_intensity": null, "raman_active": true, "kinetic_energy": "F 98%", "motion": "stretches Cr–F"}, {"frequency_cm-1": 691, "symmetry": "Ag", "relative_intensity": null, "raman_active": true, "kinetic_energy": "F 97%", "motion": "stretches Cr–F"}, {"frequency_cm-1": 695, "symmetry": "B3u (∥ a)", "relative_intensity": 2, "raman_active": false, "kinetic_energy": "F 99%", "motion": "stretches Cr–F"}, {"frequency_cm-1": 707, "symmetry": "B1g", "relative_intensity": null, "raman_active": true, "kinetic_energy": "F 98%", "motion": "stretches Cr–F"}, {"frequency_cm-1": 708, "symmetry": "B2u (∥ b)", "relative_intensity": 7, "raman_active": false, "kinetic_energy": "F 97%", "motion": "stretches Cr–F"}, {"frequency_cm-1": 717, "symmetry": "B1u (∥ c)", "relative_intensity": 100, "raman_active": false, "kinetic_energy": "F 75%, Cr 25%", "motion": "stretches Cr–F"}, {"frequency_cm-1": 725, "symmetry": "B2g", "relative_intensity": null, "raman_active": true, "kinetic_energy": "F 75%, Cr 25%", "motion": "stretches Cr–F"}, {"frequency_cm-1": 742, "symmetry": "B2u (∥ b)", "relative_intensity": 59, "raman_active": false, "kinetic_energy": "F 76%, Cr 24%", "motion": "stretches Cr–F"}, {"frequency_cm-1": 750, "symmetry": "B1g", "relative_intensity": null, "raman_active": true, "kinetic_energy": "F 73%, Cr 27%", "motion": "stretches Cr–F"}, {"frequency_cm-1": 750, "symmetry": "Au", "relative_intensity": null, "raman_active": false, "kinetic_energy": "F 67%, Cr 33%", "motion": "stretches Cr–F"}, {"frequency_cm-1": 763, "symmetry": "B3g", "relative_intensity": null, "raman_active": true, "kinetic_energy": "F 66%, Cr 34%", "motion": "stretches Cr–F"}, {"frequency_cm-1": 773, "symmetry": "Ag", "relative_intensity": null, "raman_active": true, "kinetic_energy": "F 68%, Cr 32%", "motion": "stretches Cr–F"}, {"frequency_cm-1": 777, "symmetry": "B3u (∥ a)", "relative_intensity": 80, "raman_active": false, "kinetic_energy": "F 67%, Cr 33%", "motion": "stretches Cr–F"}, {"frequency_cm-1": 779, "symmetry": "B2u (∥ b)", "relative_intensity": 29, "raman_active": false, "kinetic_energy": "F 62%, Cr 38%", "motion": "stretches Cr–F"}, {"frequency_cm-1": 802, "symmetry": "B1g", "relative_intensity": null, "raman_active": true, "kinetic_energy": "F 60%, Cr 40%", "motion": "stretches Cr–F"}, {"frequency_cm-1": 811, "symmetry": "B3u (∥ a)", "relative_intensity": 31, "raman_active": false, "kinetic_energy": "F 61%, Cr 39%", "motion": "stretches Cr–F"}, {"frequency_cm-1": 837, "symmetry": "Ag", "relative_intensity": null, "raman_active": true, "kinetic_energy": "F 58%, Cr 42%", "motion": "stretches Cr–F"}]}, "ground_state": {"method": "r²SCAN+U+rVV10", "program": "dft", "energy_above_hull_meV_per_atom": 0, "magnetic_order": "antiferromagnetic"}, "notes_on_the_results": {"notes": ["The second strongest line, at 777 cm⁻¹, is 80% as strong as the strongest, so a small error could make them change places.", "The Born charges, as means over directions and each element's atoms, are 4.26 for Cr and −0.85 for F. A line's dipole needn't follow from the mean Born charges, since their principal values run from −2.72 to −0.32 for F."]}, "run_times": {"this_property": ["r²SCAN+U+rVV10 finite-difference Γ-point phonons with their ground state (24 atoms, 72 k-points, spin-polarised): 63 min on 16 vCPUs (AMD EPYC).", "r²SCAN+U+rVV10 single point with Berry-phase polarisation, 22 runs (24 atoms, 175 k-points, spin-polarised): 2.0 to 4.8 min each on 16 vCPUs (AMD EPYC), summing to 81 min.", "HSE06 single point (24 atoms, 24 k-points, spin-polarised): 6.7 min on 16 vCPUs (AMD EPYC).", "HSE06 DFPT permittivity and Born charges with their ground state (24 atoms, 24 k-points, spin-polarised): 25 min on 32 vCPUs (AMD EPYC).", "Together these used 53 vCPU-hours."]}}